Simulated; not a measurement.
{"formula": "KErMo2O8", "space_group": "Pbcn", "property": "orbital make-up of the electronic states", "method": {"name": "r²SCAN, with Löwdin's projections of the states", "program": "our DFT code", "known_error": "In our tests on 61 crystals, our DFT code and VASP agreed within 0.05 eV on a centre and 1 point on a share nine times in ten, but another choice of orbitals often changes a share by 10 to 60% of itself, and typically moves a centre by 0.1 eV, or by 0.3 for an early metal's d and 0.7 for a metal's p."}, "notes": ["Our DFT code projects the states on free atoms' orbitals, made orthogonal by Löwdin's method, and our own script averages over energy, so counts and shares are approximate.", "A shell's centre is the mean energy of the middle 80% of its filled states, over all its element's atoms, and its marks are the means around their 10% and 90% points. Its count includes its share of the bonds, so a formally empty shell has one too.", "What a shell has below the lowest energy that is counted, as in the 2s bands of N, O and F, is left out, so its count can be short.", "Energies are from the valence-band top, and states are counted down to −12 eV, or −17 for K 3p. A shell may have gaps between its marks, so its centre is a mean and needn't be a level. Weight in a distant band can pull a mark far out, and the centre too.", "The shares of the highest filled and the lowest empty state are means over any states that are degenerate with them. Those within 0.3 eV can differ, since a flatter band nearby can outweigh that state.", "The rest of the states lies in shells that aren't named, such as most elements' outer s, or in no orbital, as between the atoms. Most metals' empty p shells aren't projected on, so their neighbours' counts and shares take in part of that weight.", "The d shell of Er is wide enough to take in part of the neighbours' states, so its weight in the filled states can be too high.", "The remaining notes are on the crystal's structure and ground state.", "Er is calculated as trivalent, with its 4f electrons held in the core, so their moment and levels are left out. Its PAW file is pslibrary's, regenerated with an added f projector that was set by agreement with VASP.", "The gap in r²SCAN is usually too narrow, but the 4f levels that are left out, above all Pr's and Tb's, can really lie inside a wide gap, and make the real one narrower still."], "values": {"filled_shells": {"K 3p": {"electrons_per_atom": 6.0, "centre_eV": -10.85, "lower_mark_eV": -10.9, "upper_mark_eV": -10.8}, "Er 5d": {"electrons_per_atom": 1.1, "centre_eV": -3.01, "lower_mark_eV": -4.6, "upper_mark_eV": -1.0}, "Mo 4d": {"electrons_per_atom": 3.4, "centre_eV": -3.81, "lower_mark_eV": -4.6, "upper_mark_eV": -2.6}, "O 2p": {"electrons_per_atom": 4.8, "centre_eV": -2.07, "lower_mark_eV": -4.3, "upper_mark_eV": -0.5}}, "shares_within_0.3_eV_of_the_valence_band_top_percent": {"O 2p": 97, "Mo 4d": 1, "Er 5d": 1, "the rest": 2}, "shares_within_0.3_eV_of_the_conduction_band_bottom_percent": {"Mo 4d": 58, "O 2p": 32, "Er 5d": 4, "the rest": 6}, "shares_of_the_highest_filled_state_percent": {"O 2p": 98, "the rest": 1}, "shares_of_the_lowest_empty_state_percent": {"Mo 4d": 58, "O 2p": 26, "Er 5d": 11, "the rest": 4}}, "structure": {"cell": {"a": 5.038, "b": 18.55, "c": 7.86}, "sites": [["K", "4c", 0, 0.2252, 0.25], ["Er", "4c", 0, 0.9963, 0.25], ["Mo", "8d", 0.0209, 0.4002, 0.5094], ["O", "8d", 0.1055, 0.3139, 0.985], ["O", "8d", 0.2343, 0.4038, 0.3312], ["O", "8d", 0.2421, 0.4076, 0.6862], ["O", "8d", 0.2477, 0.034, 0.5031]], "relaxed_in": "r²SCAN", "starting_structure": "a measured one from the Crystallography Open Database"}, "ground_state": {"method": "r²SCAN", "program": "our DFT code", "energy_above_hull_meV_per_atom": 0, "magnetic_order_without_4f_moments": "none"}, "notes_on_the_results": {"notes": ["The highest energy at which K 3p holds most of the states is −10.77 eV, and the next band begins 5.60 eV above that."]}, "run_times": {"this_property": ["Our DFT code, r²SCAN single point with density of states (48 atoms, 60 k-points, 231-point k-mesh for the density of states): 2.2 min on 16 vCPUs (AMD EPYC)."]}}